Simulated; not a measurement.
{"formula": "SrAl2Se2S2", "space_group": "Cccm", "property": "orbital make-up of the electronic states", "method": {"name": "r²SCAN+rVV10, with Löwdin's projections of the states", "program": "our DFT code", "known_error": "In our tests on 61 crystals, our DFT code and VASP agreed within 0.05 eV on a centre and 1 point on a share nine times in ten, but another choice of orbitals often changes a share by 10 to 60% of itself, and typically moves a centre by 0.1 eV, or by 0.3 for an early metal's d and 0.7 for a metal's p."}, "notes": ["Our DFT code projects the states on free atoms' orbitals, made orthogonal by Löwdin's method, and our own script averages over energy, so counts and shares are approximate.", "A shell's centre is the mean energy of the middle 80% of its filled states, over all its element's atoms, and its marks are the means around their 10% and 90% points. Its count includes its share of the bonds, so a formally empty shell has one too.", "Energies are from the valence-band top, and states are counted down to −17 eV. A shell may have gaps between its marks, so its centre is a mean and needn't be a level. Weight in a distant band can pull a mark far out, and the centre too.", "The shares of the highest filled and the lowest empty state are means over any states that are degenerate with them. Those within 0.3 eV can differ, since a flatter band nearby can outweigh that state.", "The rest of the states lies in shells that aren't named, such as most elements' outer s, or in no orbital, as between the atoms. Most metals' empty p shells aren't projected on, so their neighbours' counts and shares take in part of that weight.", "The empty d shell of Sr is projected on for the shares, and not for the counts.", "The d shell of Sr is wide enough to take in part of the neighbours' states, so its weight in the filled states can be too high.", "These states are calculated without spin–orbit coupling, which would split Se 4p.", "The remaining notes are on the crystal's structure and ground state.", "The gap in r²SCAN+rVV10 is typically 20 to 30% too narrow, by our tests."], "values": {"filled_shells": {"Al 3p": {"electrons_per_atom": 1.6, "centre_eV": null, "lower_mark_eV": null, "upper_mark_eV": -1.4}, "Se 4p": {"electrons_per_atom": 4.8, "centre_eV": -1.68, "lower_mark_eV": -4.2, "upper_mark_eV": -0.5}, "S 3p": {"electrons_per_atom": 4.9, "centre_eV": -2.03, "lower_mark_eV": -4.4, "upper_mark_eV": -0.6}}, "shares_within_0.3_eV_of_the_valence_band_top_percent": {"Se 4p": 59, "S 3p": 35, "Al 3p": 2, "Sr 4d": 2, "the rest": 2}, "shares_within_0.3_eV_of_the_conduction_band_bottom_percent": {"Sr 4d": 51, "Al 3p": 6, "Se 4p": 3, "S 3p": 2, "the rest": 38}, "shares_of_the_highest_filled_state_percent": {"Se 4p": 61, "S 3p": 34, "Al 3p": 1, "Sr 4d": 1, "the rest": 2}, "shares_of_the_lowest_empty_state_percent": {"Sr 4d": 73, "Al 3p": 4, "the rest": 23}}, "structure": {"cell": {"a": 6.079, "b": 10.658, "c": 10.779}, "sites": [["Sr", "4a", 0, 0, 0.25], ["Al", "8l", 0.0076, 0.2616, 0], ["Se", "8k", 0.25, 0.25, 0.3322], ["S", "8l", 0.231, 0.0893, 0]], "relaxed_in": "r²SCAN+rVV10", "starting_structure": "a calculated one, made by putting other elements into a structure from the Materials Project or the Crystallography Open Database and relaxing it with the learned potential PET-OMat"}, "ground_state": {"method": "r²SCAN+rVV10", "program": "our DFT code", "energy_above_hull_meV_per_atom": 11, "magnetic_order": "none"}, "notes_on_the_results": {"notes": ["Part of Al 3p lies far down, among the s bands, which pull its lower mark down to −12.3 eV, and can pull its centre too, which comes out at −5.94 eV, so neither is given as a value."]}, "run_times": {"this_property": ["Our DFT code, r²SCAN+rVV10 single point with density of states, 2 runs (14 atoms, 75 k-points, 726-point k-mesh for the density of states): 20 to 27 s each on 16 vCPUs (AMD EPYC).", "Of these, the runs added for the analysis of the shells (methods run: r²SCAN+rVV10) used 5.3 vCPU-minutes.", "Of these, the runs added for the analysis of the band edges (methods run: r²SCAN+rVV10) used 7.2 vCPU-minutes.", "A calculation may also rest on runs that weren't added for it."]}}